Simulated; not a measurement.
{"formula": "VNiCuZn", "space_group": "P4mm", "property": "orbital make-up of the electronic states", "method": {"name": "r²SCAN, with Löwdin's projections of the states", "program": "our DFT code", "known_error": "In our tests on 61 crystals, our DFT code and VASP agreed within 0.05 eV on a centre and 1 point on a share nine times in ten, but another choice of orbitals often changes a share by 10 to 60% of itself, and typically moves a centre by 0.1 eV, or by 0.3 for an early metal's d and 0.7 for a metal's p."}, "notes": ["Our DFT code projects the states on free atoms' orbitals, made orthogonal by Löwdin's method, and our own script averages over energy, so counts and shares are approximate.", "A shell's centre is the mean energy of the middle 80% of its filled states, over all its element's atoms, and its marks are the means around their 10% and 90% points. Its count includes its share of the bonds, so a formally empty shell has one too.", "In our tests against measurement (in arXiv:1505.05245 and arXiv:2007.11150), r²SCAN put the d states of Zn and Cd 1.6 to 3.2 eV too high.", "Energies are from the Fermi level, and states are counted down to −12 eV, or −17 for V 3d and Zn 3d. A shell may have gaps between its marks, so its centre is a mean and needn't be a level. Weight in a distant band can pull a mark far out, and the centre too.", "Densities of states are of both spins, and are converged to about 5%, except beside narrow peaks and in dips. Those at the Fermi level are averaged over about 0.1 eV, so beside a steep edge they take in its tail.", "The rest of the states lies in shells that aren't named, such as most elements' outer s, or in no orbital, as between the atoms. Most metals' empty p shells aren't projected on, so their neighbours' counts and shares take in part of that weight.", "The remaining notes are on the crystal's structure and ground state.", "r²SCAN can give a metal moments that are too large, or that the real one lacks, and can choose the wrong order."], "values": {"filled_shells": {"V 3d": {"electrons_per_atom": 4.0, "centre_eV": -1.75, "lower_mark_eV": -4.0, "upper_mark_eV": -0.3}, "Ni 3d": {"electrons_per_atom": 8.9, "centre_eV": -2.13, "lower_mark_eV": -3.5, "upper_mark_eV": -0.9}, "Cu 3d": {"electrons_per_atom": 9.7, "centre_eV": -3.44, "lower_mark_eV": -4.5, "upper_mark_eV": -2.4}, "Zn 3d": {"electrons_per_atom": 10.0, "centre_eV": -7.71, "lower_mark_eV": -8.2, "upper_mark_eV": -7.0}}, "states_at_the_fermi_level_per_eV_per_atom": 0.63, "mean_states_per_eV_per_atom_in_ranges_from_the_fermi_level": {"−1.5 to 0 eV": 0.97, "−0.3 to 0 eV": 0.63, "0 to 0.3 eV": 0.54, "0 to 1.5 eV": 0.51}, "shares_at_the_fermi_level_percent": {"V 3d": 52, "Ni 3d": 24, "Cu 3d": 6, "the rest": 18}, "states_at_the_fermi_level_per_eV_per_atom_of_its_element": {"V 3d": 1.31, "Ni 3d": 0.61, "Cu 3d": 0.14, "Zn 3d": 0.009}}, "structure": {"cell": {"a": 2.588, "c": 7.232}, "sites": [["V", "1a", 0, 0, 0], ["Ni", "1b", 0.5, 0.5, 0.244], ["Cu", "1b", 0.5, 0.5, 0.7328], ["Zn", "1a", 0, 0, 0.4806]], "relaxed_in": "r²SCAN", "starting_structure": "a calculated one from the Alexandria database"}, "ground_state": {"method": "r²SCAN", "program": "our DFT code", "energy_above_hull_meV_per_atom": 53, "magnetic_order": "antiferromagnetic"}, "notes_on_the_results": {"notes": ["Within 1.5 eV of the Fermi level the density of states, per eV and atom and averaged over about 0.1 eV, is highest (1.67) at the lower end of that range. Within 1.5 eV of the Fermi level it is lowest (0.30) at +1.30 eV."]}, "run_times": {"this_property": ["Our DFT code, r²SCAN single point with density of states (8 atoms, 500 k-points, 2,916-point k-mesh for the density of states, spin-polarised): 55 s on 16 vCPUs (AMD EPYC)."]}}